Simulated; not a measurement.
{"formula": "Y7Ru2Se2", "space_group": "Imm2", "property": "Mössbauer parameters", "of": {"nucleus": "99Ru"}, "method": {"name": "r²SCAN", "program": "dft", "known_error": "In our tests its isomer shifts missed 11 measured ones by 0.06 mm/s on average, of a range of 1.9."}, "notes": ["The parameters are for atoms at rest. Velocities are for the γ ray of 89.4 keV. The coupling is eQVzz, for the excited level's tabulated quadrupole moment Q of +231 mb (Stone, IAEA, INDC(NDS)-0833, 2021).", "The hyperfine field rests on the calculated magnetic order, leaves out its orbital and dipolar parts, which can be as large, and isn't given as a value. In our tests on two oxides, with parallel spins, it was 0.9 and 2.9 times the measured one.", "The isomer shift is against Ru metal, from the density at the nucleus by a straight line that is fitted to the measured shifts of 11 sites. Four of those are complex ions, which we calculated in salts of our own choice. We haven't compared this nucleus's calculated couplings with measured ones.", "The gradients are those of the magnetic state, whose order, uneven filling of the orbitals or slight distortion can give a site a gradient or an asymmetry that the structure's symmetry forbids."], "caution": "The crystal's structure or ground state is in some doubt; see the notes after the results.", "values": {"sites": {"Ru": {"isomer_shift_mm_per_s": 0.18, "quadrupole_coupling_mm_per_s": -0.7, "Vzz_1e21_V_per_m2": -9.04, "asymmetry": 0.65, "Vzz_axis": "at 86° to its shortest bond (to Y)", "contact_hyperfine_field_T": null}}}, "structure": {"cell": {"a": 3.908, "b": 15.292, "c": 9.2}, "sites": [["Y", "2a", 0, 0, 0], ["Y", "4d", 0, 0.1248, 0.411], ["Y", "4d", 0, 0.316, 0.6214], ["Y", "4d", 0, 0.3587, 0.2542], ["Ru", "4d", 0, 0.2409, 0.9259], ["Se", "2a", 0, 0, 0.6591], ["Se", "2b", 0, 0.5, 0.7544]], "relaxed_in": "r²SCAN", "starting_structure": "a guess, made by putting other elements into another crystal's structure, and relaxing or resizing it with learned potentials"}, "ground_state": {"method": "r²SCAN", "program": "dft", "energy_above_hull_meV_per_atom": 24, "magnetic_order": "ferromagnetic"}, "notes_on_the_results": {"notes": ["At Ru the calculation gives a contact hyperfine field of +1.3 T, counted as positive along the crystal's net spin moment.", "By Löwdin's projections, Ru's d orbitals hold 7.59 electrons, and dxy + dx²−y² − (dxz + dyz)/2 − dz² is +0.05, with z along the axis of Vzz. These counts move charge from anions to cations, so they compare only between sites with like neighbours, and to about 0.03 electron. A positive imbalance makes Vzz more positive, but uneven p orbitals, which aren't counted, often outweigh it.", "The remaining notes are on the crystal's structure and ground state.", "DFT often gives a metal weak moments that the real one lacks, so this one's may not be real."]}, "run_times": {"this_property": ["r²SCAN single point with electric field gradients, 2 runs (11 atoms, spin-polarised): 83 s (400 k-points) and 2.7 min (864 k-points) on 16 vCPUs (AMD EPYC).", "r²SCAN single point (11 atoms, 400 k-points, spin-polarised): 1.9 min on 16 vCPUs (AMD EPYC).", "Together these used 95 vCPU-minutes."]}}